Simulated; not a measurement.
{"formula": "Cs6TeBr4", "space_group": "Cmcm", "property": "orbital make-up of the electronic states", "method": {"name": "r²SCAN+rVV10, with Löwdin's projections of the states", "program": "our DFT code", "known_error": "In our tests on 61 crystals, our DFT code and VASP agreed within 0.05 eV on a centre and 1 point on a share nine times in ten, but another choice of orbitals often changes a share by 10 to 60% of itself, and typically moves a centre by 0.1 eV, or by 0.3 for an early metal's d and 0.7 for a metal's p."}, "notes": ["Our DFT code projects the states on free atoms' orbitals, made orthogonal by Löwdin's method, and our own script averages over energy, so counts and shares are approximate.", "A shell's centre is the mean energy of the middle 80% of its filled states, over all its element's atoms, and its marks are the means around their 10% and 90% points. Its count includes its share of the bonds, so a formally empty shell has one too.", "Energies are from the valence-band top, and states are counted down to −17 eV. A shell may have gaps between its marks, so its centre is a mean and needn't be a level. Weight in a distant band can pull a mark far out, and the centre too.", "The shares of the highest filled and the lowest empty state are means over any states that are degenerate with them. Those within 0.3 eV can differ, since a flatter band nearby can outweigh that state.", "The empty d shell of Cs isn't projected on, so the other atoms' shares take in part of that weight.", "These states are calculated without spin–orbit coupling, which would split Br 4p, Cs 5p and Te 5p.", "The remaining notes are on the crystal's structure and ground state.", "The gap in r²SCAN+rVV10 is typically 20 to 30% too narrow, by our tests."], "caution": "Some of these results are doubtful; see the notes after them.", "structure": {"cell": {"a": 5.224, "b": 16.565, "c": 25.282}, "sites": [["Cs", "4a", 0, 0, 0], ["Cs", "4c", 0, 0.1845, 0.25], ["Cs", "8f", 0, 0.2651, 0.5929], ["Cs", "8f", 0, 0.4485, 0.1655], ["Te", "4c", 0, 0.8403, 0.25], ["Br", "8f", 0, 0.0917, 0.1261], ["Br", "8f", 0, 0.3594, 0.0376]], "relaxed_in": "r²SCAN+rVV10", "starting_structure": "a calculated one from the Alexandria database"}, "values": {"filled_shells": {"Cs 5p": {"electrons_per_atom": 6.0, "centre_eV": -8.82, "lower_mark_eV": -9.1, "upper_mark_eV": -8.6}, "Te 5s": {"electrons_per_atom": 1.9, "centre_eV": -8.8, "lower_mark_eV": -9.5, "upper_mark_eV": -8.1}, "Te 5p": {"electrons_per_atom": 5.4, "centre_eV": -0.32, "lower_mark_eV": -0.4, "upper_mark_eV": -0.1}, "Br 4p": {"electrons_per_atom": 5.8, "centre_eV": -2.87, "lower_mark_eV": -3.1, "upper_mark_eV": -2.7}}, "shares_within_0.3_eV_of_the_valence_band_top_percent": {"Te 5p": 91, "the rest": 8}, "shares_within_0.3_eV_of_the_conduction_band_bottom_percent": {"Te 5s": 6, "Te 5p": 2, "Br 4p": 1, "the rest": 90}, "shares_of_the_highest_filled_state_percent": {"Te 5p": 95, "the rest": 5}, "shares_of_the_lowest_empty_state_percent": {"Te 5s": 6, "the rest": 93}}, "ground_state": {"method": "r²SCAN+rVV10", "program": "our DFT code", "energy_above_hull_meV_per_atom": 61, "magnetic_order": "none"}, "notes_on_the_results": {"notes": ["The highest energy at which Cs 5p holds most of the states is −8.12 eV, and the next band begins 4.85 eV above that.", "The rest of the states lies in shells that aren't named, such as most elements' outer s, or in no orbital, as between the atoms. At the conduction-band bottom it is so large that the named shells are a poor description. Most metals' empty p shells aren't projected on, so their neighbours' counts and shares take in part of that weight."]}, "run_times": {"this_property": ["Our DFT code, r²SCAN+rVV10 single point with density of states (22 atoms, 75 k-points, 363-point k-mesh for the density of states): 2.4 min on 16 vCPUs (Intel Xeon)."]}}